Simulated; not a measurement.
{"formula": "La3MgNi8", "space_group": "R3m", "property": "optical response and colour of a metal", "method": {"name": "r²SCAN", "program": "dft", "known_error": "In our tests on 21 metals, its reflectance near 633 nm missed the measured one by 4 percentage points in the median, but by 19 to 28 in copper, TiN and AuAl₂, and in an earlier test by 38 in VN."}, "notes": ["The spectrum is that of independent particles, without local fields or spin–orbit coupling. The free electrons' damping isn't calculated, but taken as 0.1 eV. The transitions between bands are smeared by 0.1 eV, and their lifetimes, which would smooth peaks and dips, are left out.", "A reflectance is a flat surface's at normal incidence, and the colour is that of its mirror reflection in daylight. They and ε are means over polarisations. The film is free-standing and has that mean ε, and the sunlight is AM1.5G. The sphere is far smaller than the wavelength, and a value for a range is a mean over photon energy.", "r²SCAN misplaces the f levels of La, so the transitions from or to them are unreliable.", "The lowest plasmon is taken as the first energy at which ε₁ rises through zero with an ε₂ under 2, or under 5 if that zero is sharp. The strongest peak of energy loss can lie far higher. Over 8 eV ε₁ often grazes zero, so the plasmon can be many eV wide, and another zero could have counted. Its energy hasn't been tested against measurement."], "structure": {"cell": {"a": 5.057, "c": 25.125}, "sites": [["La", "3a", 0, 0, 0], ["La", "3a", 0, 0, 0.1269], ["La", "3a", 0, 0, 0.5097], ["Mg", "3a", 0, 0, 0.6312], ["Ni", "3a", 0, 0, 0.3154], ["Ni", "3a", 0, 0, 0.8169], ["Ni", "9b", 0.1672, 0.8328, 0.9024], ["Ni", "9b", 0.1688, 0.8312, 0.3973]], "relaxed_in": "r²SCAN", "starting_structure": "a calculated one from the Alexandria database"}, "values": {"unscreened_plasma_energy_of_free_electrons_eV": 2.06, "least_unscreened_plasma_energy_over_polarisations_eV": 1.56, "polarisation_of_plasmon_and_onset": "across c", "lowest_plasmon_eV": 12.72, "interband_onset_eV": null, "reflectance_percent": {"450 nm": 53, "550 nm": 55, "633 nm": 55, "650 nm": 56}, "permittivity_at_633_nm": {"ε1": 0.47, "ε2": 23}, "interband_ε2": {"0.5 eV": 83, "0.75 eV": 61, "1 eV": 50, "1.25 eV": 44, "1.5 eV": 28, "2 eV": 23, "3 eV": 17, "5 eV": 9.6}, "colour_CIELAB": {"L*": 79, "a*": 0, "b*": 2, "C*": 2}, "sunlight_absorbed_by_an_opaque_piece_percent": 41, "daylight_through_a_10_nm_film_percent": 21, "width_of_hyperbolic_range_eV": 0.0, "absorption_of_a_small_sphere_in_water_um2_per_um3": {"400 to 700 nm": 13, "700 to 1350 nm": 4.3}, "mean_interband_ε2_from_800_to_2500_nm": 51}, "ground_state": {"method": "r²SCAN", "program": "dft", "energy_above_hull_meV_per_atom": 3, "magnetic_order": "none"}, "notes_on_the_results": {"notes": ["The free electrons' plasma energy is 2.06 eV (2.3 across c and 1.6 along c). The plasmon is given for light polarised across c, where the crystal conducts best. That polarisation's ε₁ first rises through zero at 0.21 eV, but with an ε₂ of 155 that is too damped to count as a plasmon. The lowest zero that is sharp, or has little loss, is the plasmon at 12.72 eV.", "For light polarised across c, the ε₂ of the transitions between bands is already over 1 at 0.3 eV, the lowest energy that is looked at, so no onset is given. A clear window, in which it stays under 1 just above the plasmon, is looked for only where the plasmon lies under 5 eV.", "The absorption of a small sphere of it in water has no strong, clear peak between 0.5 and 5 eV, but rises to 55 μm² per μm³ by 5 eV. The sphere's plasmon needs ε₁ near −3.5 and a small ε₂.", "From 2.85 eV to 3.00 eV, ε₁ is negative for one polarisation and positive for another, and that is the widest of several such stretches. But to count as hyperbolic it has to be larger in size than ε₂ in both, and no such range is 0.05 eV wide. Within that stretch it comes nearest at 2.92 eV, where ε is −1.0 + 17i across c and 0.31 + 17i along c."]}, "run_times": {"this_property": ["r²SCAN single point with independent-particle optics (12 atoms, 392 k-points, 228 bands, k·p interpolation between the k-points): 4.1 min on 4 vCPUs (AMD EPYC)."]}}